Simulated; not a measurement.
{"formula": "C9H20N2O4", "space_group": "P2_1", "property": "Bader charges", "method": {"name": "r²SCAN+rVV10, with Bader's analysis of the density", "program": "our DFT code", "known_error": "In our tests on over 100 crystals, our DFT code's and VASP's mean charges of an element differed by 0.01 e in the median, and by about 0.3 e at most, in perchlorates, where our DFT code's match a calculation with all the electrons."}, "notes": ["Sites are numbered by element in the order of the structure's list, and are given only where an element's atoms differ by 0.05 e or more.", "A Bader charge is not an oxidation state: in a salt it's usually smaller, and in an alloy it also counts how the atoms share the space.", "Our own script averages the atoms' charges, and gives any maximum of the density on a bond between two like atoms of a non-metal or metalloid to those atoms.", "The remaining notes are on the crystal's structure and ground state.", "In a crystal of molecules, the gap in r²SCAN+rVV10 was typically 35 to 45% narrower than by G₀W₀ in our tests."], "structure": {"cell": {"a": 9.842, "b": 4.68, "c": 12.6, "beta": 108.83}, "sites": [["C", "2a", 0.0096, 0.0232, 0.1281], ["C", "2a", 0.0487, 0.5699, 0.6897], ["C", "2a", 0.0699, 0.6898, 0.8066], ["C", "2a", 0.1343, 0.7514, 0.6332], ["C", "2a", 0.3108, 0.5662, 0.102], ["C", "2a", 0.3621, 0.5, 0.3527], ["C", "2a", 0.428, 0.1808, 0.8522], ["C", "2a", 0.457, 0.6772, 0.3021], ["C", "2a", 0.4586, 0.5448, 0.1907], ["H", "2a", 0.0066, 0.6204, 0.9538], ["H", "2a", 0.0285, 0.3027, 0.8855], ["H", "2a", 0.0338, 0.9123, 0.7971], ["H", "2a", 0.0834, 0.3481, 0.6928], ["H", "2a", 0.1111, 0.0485, 0.4633], ["H", "2a", 0.1249, 1.0159, 0.1725], ["H", "2a", 0.1512, 0.2747, 0.3708], ["H", "2a", 0.1622, 0.9144, 0.3578], ["H", "2a", 0.1853, 0.6911, 0.8519], ["H", "2a", 0.2263, 0.48, 0.1314], ["H", "2a", 0.284, 0.7895, 0.0783], ["H", "2a", 0.3097, 0.4499, 0.0265], ["H", "2a", 0.3191, 0.1499, 0.7948], ["H", "2a", 0.3354, 0.3456, 0.6328], ["H", "2a", 0.3456, -0.0158, 0.6174], ["H", "2a", 0.4001, 0.2144, 0.5348], ["H", "2a", 0.4186, 0.8974, 0.2905], ["H", "2a", 0.4332, 0.0848, 0.9326], ["H", "2a", 0.446, 0.4108, 0.865], ["H", "2a", 0.4865, 0.3189, 0.208], ["O", "2a", 0.0742, 0.9708, 0.5824], ["O", "2a", 0.2337, 0.5783, 0.3335], ["O", "2a", 0.2622, 0.6775, 0.647], ["O", "2a", 0.4189, 0.282, 0.4068], ["N", "2a", 0.1055, 0.0784, 0.3796], ["N", "2a", 0.3956, 0.1804, 0.6155]], "relaxed_in": "r²SCAN+rVV10", "starting_structure": "a measured one from the Crystallography Open Database"}, "values": {"mean_charges_e": {"C": 0.46, "H": 0.17, "O": -1.28, "N": -1.19}, "charges_of_unlike_sites_e": {"C1": -0.01, "C2": 0.3, "C3": 0.03, "C4": 1.75, "C5": -0.02, "C6": 1.75, "C7": -0.02, "C8": 0.29, "C9": 0.06, "H1": 0.01, "H2": 0.0, "H3": 0.02, "H4": 0.09, "H5": 0.52, "H6": 0.01, "H7": 0.51, "H8": 0.51, "H9": 0.01, "H10": 0.03, "H11": 0.0, "H12": 0.0, "H13": 0.02, "H14": 0.51, "H15": 0.51, "H16": 0.52, "H17": 0.08, "H18": 0.0, "H19": 0.0, "H20": 0.01}, "mean_basin_volumes_Å3": {"C": 7.6, "H": 5.5, "O": 17.0, "N": 12.6}}, "ground_state": {"method": "r²SCAN+rVV10", "program": "our DFT code", "energy_above_hull_meV_per_atom": 71, "magnetic_order": "none"}, "run_times": {"this_property": ["Our DFT code, r²SCAN+rVV10 single point with Bader charges (70 atoms, 70 k-points): 58 s on 16 vCPUs (Intel Xeon)."]}}